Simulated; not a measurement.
{"formula": "In2Nb3F9", "space_group": "C2/m", "property": "surface energy and band edges", "of": {"face": "(1 1 0)", "termination": "InF, with F at 0.80 Å beneath it as cut"}, "method": {"name": "r²SCAN on a slab, with HSE06 for the band edges that are marked so", "program": "dft", "known_error": "In our tests on ten faces, ionisation energies were on average 0.4 eV off in HSE06 and 0.8 in r²SCAN, and up to 1.1 and 1.7 too low (MgO), and seven faces' affinities 0.3 and 0.4 eV off on average, and up to 0.9 and 1.2; the surface energy is untested."}, "notes": ["The band edges are the crystal's own, and leave out the face's states in the gap.", "The cut breaks 6.2 In–F (2.53 Å) bonds per nm², for the two new faces together.", "The slab is bare and stoichiometric. A learned potential (PET-OMat) chose its cut and starting positions, from which r²SCAN relaxed it, with its middle held. A reconstruction may have been missed.", "The remaining notes are on the crystal's structure and ground state.", "The gap of a halide in r²SCAN is typically 25 to 35% too narrow, by our tests."], "caution": "Some of these results are doubtful; see the notes after them.", "structure": {"cell": {"a": 10.106, "b": 13.072, "c": 7.924, "beta": 110.01}, "sites": [["In", "8j", 0.1104, 0.1439, 0.3646], ["Nb", "4i", 0.3906, 0, 0.1615], ["Nb", "8j", 0.1221, 0.3956, 0.1452], ["F", "4g", 0, 0.2743, 0], ["F", "4i", 0.2661, 0, 0.3287], ["F", "4i", 0.2342, 0, 0.6859], ["F", "8j", -0.0118, 0.3856, 0.6751], ["F", "8j", 0.2514, 0.1127, 1.015], ["F", "8j", 0.2494, 0.2845, 0.3301]], "relaxed_in": "r²SCAN", "starting_structure": "a calculated one from the Alexandria database", "slab": {"atoms": 84, "thickness_A": 23.0, "surface_cell": {"a": 7.92, "b": 8.26, "gamma": 77.9}}}, "values": {"surface_energy_J_per_m2": 0.13, "ionisation_energy_eV": 4.42, "electron_affinity_eV": 2.87, "ionisation_energy_hse06_eV": 4.61, "electron_affinity_hse06_eV": 2.57, "gap_at_face_eV": 1.43, "filled_surface_states_above_valence_top_eV": 0.12, "tensile_surface_stress_averaged_over_directions_N_per_m": 0.0, "outer_atoms_move_out_from_slab_middle_A": {"F": 0.06, "In": -0.37}}, "ground_state": {"method": "r²SCAN", "program": "dft", "energy_above_hull_meV_per_atom": 53, "magnetic_order": "none"}, "notes_on_the_results": {"notes": ["The face is weakly bound and r²SCAN lacks long-range dispersion forces, so its surface energy may be too low.", "The remaining notes are on the crystal's structure and ground state.", "The crystal's relaxation moved far from the starting structure."]}, "run_times": {"this_property": ["The learned potential PET-OMat, first guess at the structure, which DFT may not use (28 atoms): 18 s on 4 vCPUs (AMD EPYC).", "The learned potential PET-OMat, screening and relaxations of candidate slabs, 4 runs: from 2.7 min (at most 128 atoms, 1 face) to 11 min (at most 128 atoms, 12 faces) on 16 vCPUs (AMD EPYC), summing to 24 min.", "r²SCAN relaxation in a fixed cell, 5 runs (cell with vacuum): from 13 s (84 atoms, 4 k-points, 3 steps) to 95 s (84 atoms, 6 k-points, 8 steps) on 16 vCPUs, summing to 3.3 min.", "r²SCAN single point, 7 runs (cell with vacuum): from 11 s (56 atoms, 9 k-points) to 1.8 min (84 atoms, 9 k-points) on 16 vCPUs, summing to 3.8 min.", "r²SCAN single point, 3 runs (28 atoms): from 50 s to 65 s (both of those: 36 k-points) on 4 vCPUs (Intel Xeon), summing to 2.8 min.", "r²SCAN single point with band energies, 2 runs (84 atoms, 9 k-points, cell with vacuum): 90 s (bands at 13 k-points) and 2.6 min (bands at 20 k-points) on 16 vCPUs (Intel Xeon).", "r²SCAN single point with band energies, 2 runs (28 atoms, bands at 1 k-point): 27 s (18 k-points) and 33 s (3×3×3 k-mesh) on 4 vCPUs (Intel Xeon).", "HSE06 single point with band energies (28 atoms, 3×3×3 k-mesh, bands at 1 k-point): 19 s on 16 vCPUs (AMD EPYC).", "HSE06 single point, 2 runs (56 atoms, 4 k-points, cell with vacuum): 2.0 to 3.0 min each on 16 vCPUs (Intel Xeon).", "Together these used 11 vCPU-hours.", "These runs were for 3 cuts of its faces together."]}}